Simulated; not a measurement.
{"formula": "Zr3Pt5", "space_group": "P4/mmm", "property": "relaxed structure and formation energy", "method": {"name": "r²SCAN", "program": "our DFT code", "known_error": "On alloys and other crystals with few anions or none in our tests, it missed measured formation enthalpies by 0.05 eV per atom and volumes by 1.5% on average. Its competing phases and elements may have used any of our builds. Put on one zero, their energies agreed within 0.13 meV per atom in nine of ten, but about one magnetic run in fifty ended in another state."}, "notes": ["A learned potential took the relaxation's first steps, and DFT finished it. No distortion of lower symmetry was looked for, except any that an order of spins or orbitals brings, so the crystal may be unstable against one.", "The values with spin–orbit coupling rest on a further run, with no atom moved. All the others leave it out. In our tests on six compounds, our DFT code and VASP differed by 0.01 eV per atom on average in the coupling's effect on the formation energy.", "The hull is built from a list of measured and predicted phases of these elements, in the same method. Most of those were relaxed by a learned potential and then loosely by DFT, which in a few left the potential's cell as it was.", "In our tests the cohesive energies of 22 transition metals missed by 0.4 eV per atom on average, and a compound carries its elements' errors in proportion.", "The states at the Fermi level are averaged over about 0.1 eV.", "A label such as Zr1 counts that element's sites, in the structure's order.", "The formation energy is relative to ω-Zr (lower in r²SCAN than its usual form) and fcc Pt."], "structure": {"cell": {"a": 3.497, "c": 11.636}, "sites": [["Zr", "1a", 0, 0, 0], ["Zr", "2h", 0.5, 0.5, 0.3591], ["Pt", "1b", 0, 0, 0.5], ["Pt", "2g", 0, 0, 0.2551], ["Pt", "2h", 0.5, 0.5, 0.1207]], "relaxed_in": "r²SCAN", "before_relaxation": {"source": "a calculated one from the Alexandria database", "space_group": "P4/mmm", "cell": {"a": 3.519, "c": 11.706}, "sites": [["Zr", "1a", 0, 0, 0], ["Zr", "2h", 0.5, 0.5, 0.3598], ["Pt", "1b", 0, 0, 0.5], ["Pt", "2g", 0, 0, 0.255], ["Pt", "2h", 0.5, 0.5, 0.121]]}}, "values": {"formation_energy_eV_per_atom": -1.136, "energy_above_hull_meV_per_atom": 36, "cohesive_energy_eV_per_atom": 6.82, "band_gap_eV": 0.0, "states_at_fermi_level_per_eV_per_atom": 0.38, "unenhanced_sommerfeld_coefficient_mJ_per_K2_per_mol_of_atoms": 0.89, "density_g_per_cm3": 14.58, "volume_Å3_per_atom": 17.79, "magnetic_order": "none", "formation_energy_with_spin_orbit_eV_per_atom": -1.102, "band_gap_with_spin_orbit_eV": 0.0, "states_at_fermi_level_with_spin_orbit_per_eV_per_atom": 0.4, "dimensions_of_bonding": 3, "is_polar": false, "nearest_neighbours_Å": {"Zr–Pt": 2.75, "Pt–Pt": 2.81}, "neighbours": {"Zr1": "10 Pt (8 at 2.84 and 2 at 2.97 Å) and 4 Zr at 3.50 Å", "Zr2": "9 Pt (4 at 2.75, 1 at 2.77 and 4 at 2.97 Å) and 5 Zr (1 at 3.28 and 4 at 3.50 Å)", "Pt1": "6 Pt (2 at 2.85 and 4 at 3.50 Å) and 8 Zr at 2.97 Å", "Pt2": "5 Zr (4 at 2.75 and 1 at 2.97 Å) and 5 Pt (1 at 2.85 and 4 at 2.93 Å)", "Pt3": "5 Zr (1 at 2.77 and 4 at 2.84 Å) and 5 Pt (1 at 2.81 and 4 at 2.93 Å)"}, "lowest_mixture_of_other_formulas": [{"formula": "Zr7Pt10", "space_group": "Cmce", "share_of_atoms": 0.773, "formation_energy_eV_per_atom": -1.187, "structure_is_from": "the Materials Project"}, {"formula": "ZrPt3", "space_group": "P6_3/mmc", "share_of_atoms": 0.227, "formation_energy_eV_per_atom": -1.119, "structure_is_from": "the Materials Project"}], "energy_above_that_mixture_meV_per_atom": 36}, "notes_on_the_results": {"notes": ["Another structure of this formula, one built by analogy with a form of Ti₃Pt₅, in space group Ibam, lies 20 meV per atom above the crystal.", "No lower state came from starting with parallel spins."]}, "run_times": {"relaxation_and_ground_state": ["The learned potential PET-MAD, first guess at the structure, which DFT may not use (8 atoms): 14 s on 4 vCPUs (AMD EPYC).", "Our DFT code, r²SCAN single point, 5 runs (8 atoms): from 8 s (256 k-points, light settings) to 15 s (256 k-points, spin-polarised, light settings) on 4 vCPUs (AMD EPYC), summing to 64 s.", "Our DFT code, r²SCAN relaxation (8 atoms, 256 k-points, 5 steps): 16 s on 4 vCPUs (AMD EPYC).", "Our DFT code, r²SCAN single point with band energies (8 atoms, 324 k-points, bands at 156 k-points): 21 s on 4 vCPUs (AMD EPYC).", "Our DFT code, r²SCAN single point with density of states (8 atoms, 144 k-points, 1,152-point k-mesh for the density of states): 19 s on 4 vCPUs (AMD EPYC).", "Our DFT code, r²SCAN+SOC single point with density of states (8 atoms, 144 k-points, 1,152-point k-mesh for the density of states): 18 s on 16 vCPUs (AMD EPYC).", "Together these used 14 vCPU-minutes."]}}